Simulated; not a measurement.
{"formula": "RbCoAsF6", "space_group": "P1", "property": "electric field gradients and quadrupole couplings", "method": {"name": "r²SCAN+U (U = 2.3 eV on Co)", "program": "dft", "known_error": "In our tests on 74 crystals, none a known magnet or with a U, 83 quadrupole couplings lay typically 10% from the measured ones, but small ones can be far off, and in four salts with nearly degenerate d orbitals Fe's Mössbauer splittings were mostly 1.6 to 3 times too large."}, "notes": ["The gradients are for atoms at rest. Vzz is the tensor's principal value of largest size. A coupling is the size of eQVzz/h, for the isotope's tabulated quadrupole moment Q (Stone, IAEA, INDC(NDS)-0833, 2021). A site's number counts its element's sites in the structure's order.", "The gradients are those of the magnetic state, whose order, uneven filling of the orbitals or slight distortion can give a site a gradient or an asymmetry that the structure's symmetry forbids. Where it makes a site's atoms differ, the largest is given. An NQR line leaves out the hyperfine field of that order, which would split it.", "The remaining notes are on the crystal's structure and ground state.", "In our tests on five chlorides and bromides, the gap in r²SCAN with a U was up to 1.5 eV too narrow. We have tested no fluoride, whose gap may be several eV too narrow.", "r²SCAN+U can choose the wrong magnetic order, or give one to a crystal that really has none.", "With a U, an order of the d orbitals can distort a crystal far more than it really does."], "caution": "Some of these results are doubtful; see the notes after them.", "values": {"sites": {"Rb1": {"Vzz_1e21_V_per_m2": 3.28, "asymmetry": 0.57, "isotope": "87Rb", "quadrupole_coupling_size_MHz": 10.6, "highest_NQR_line_MHz": 5.57}, "Rb2": {"Vzz_1e21_V_per_m2": 4.04, "asymmetry": 0.3, "isotope": "87Rb", "quadrupole_coupling_size_MHz": 13.0, "highest_NQR_line_MHz": 6.62}, "Co1": {"Vzz_1e21_V_per_m2": -4.34, "asymmetry": 0.32, "isotope": "59Co", "quadrupole_coupling_size_MHz": 44.1, "highest_NQR_line_MHz": 9.35}, "Co2": {"Vzz_1e21_V_per_m2": 8.51, "asymmetry": 0.77, "isotope": "59Co", "quadrupole_coupling_size_MHz": 86.5, "highest_NQR_line_MHz": 17.3}, "As1": {"Vzz_1e21_V_per_m2": -21.3, "asymmetry": 0.14, "Vzz_axis": "at 24° to its shortest bond (to F)", "isotope": "75As", "quadrupole_coupling_size_MHz": 160, "highest_NQR_line_MHz": 80.3}, "As2": {"Vzz_1e21_V_per_m2": -22.4, "asymmetry": 0.08, "Vzz_axis": "at 32° to its shortest bond (to F)", "isotope": "75As", "quadrupole_coupling_size_MHz": 168, "highest_NQR_line_MHz": 84.1}, "F1": {"Vzz_1e21_V_per_m2": 10.2, "asymmetry": 0.54}, "F2": {"Vzz_1e21_V_per_m2": 16.5, "asymmetry": 0.11}, "F3": {"Vzz_1e21_V_per_m2": 9.4, "asymmetry": 0.52}, "F4": {"Vzz_1e21_V_per_m2": 12.7, "asymmetry": 0.37}, "F5": {"Vzz_1e21_V_per_m2": -6.5, "asymmetry": 0.59}, "F6": {"Vzz_1e21_V_per_m2": 16.5, "asymmetry": 0.23}, "F7": {"Vzz_1e21_V_per_m2": 11.6, "asymmetry": 0.55}, "F8": {"Vzz_1e21_V_per_m2": 6.93, "asymmetry": 0.11}, "F9": {"Vzz_1e21_V_per_m2": 6.39, "asymmetry": 0.21}, "F10": {"Vzz_1e21_V_per_m2": 6.55, "asymmetry": 0.8}, "F11": {"Vzz_1e21_V_per_m2": 6.01, "asymmetry": 0.3}, "F12": {"Vzz_1e21_V_per_m2": 9.69, "asymmetry": 0.72}}}, "structure": {"cell": {"a": 5.908, "b": 5.986, "c": 9.157, "alpha": 93.29, "beta": 83.11, "gamma": 97.08}, "sites": [["Rb", "1a", 0, 0, 0], ["Rb", "1a", 0.518, 0.9933, 0.4386], ["Co", "1a", 0.5247, 0.439, 0.1165], ["Co", "1a", 0.9888, 0.5776, 0.6549], ["As", "1a", 0.4399, 0.5325, 0.786], ["As", "1a", 0.9887, 0.5472, 0.3272], ["F", "1a", 0.1324, 0.3885, 0.8064], ["F", "1a", 0.1595, 0.7811, 0.2485], ["F", "1a", 0.1947, 0.3668, 0.1789], ["F", "1a", 0.2131, 0.5188, 0.4477], ["F", "1a", 0.2574, 0.7876, 0.7094], ["F", "1a", 0.375, 0.6774, 0.957], ["F", "1a", 0.5064, 0.3081, 0.9053], ["F", "1a", 0.6675, 0.206, 0.1829], ["F", "1a", 0.709, 0.6927, 0.194], ["F", "1a", 0.7685, 0.6839, 0.8188], ["F", "1a", 0.7916, 0.3319, 0.5779], ["F", "1a", 0.8951, 0.7579, 0.4845]], "relaxed_in": "r²SCAN+U (U = 2.3 eV on Co)", "starting_structure": "a calculated one from the Alexandria database"}, "ground_state": {"method": "r²SCAN+U", "program": "dft", "energy_above_hull_meV_per_atom": 114, "magnetic_order": "ferromagnetic", "kind_of_order_is_decided_in_this_method": false}, "notes_on_the_results": {"notes": ["By Löwdin's projections, As1's p orbital along the axis of Vzz holds 0.71 electrons, and the two across it 0.50 each on average; As2's p orbital along the axis of Vzz holds 0.70 electrons, and the two across it 0.49 each on average. These counts move charge from anions to cations, so they compare only between sites with like neighbours, and to about 0.03 electron. In our tests such counts followed large changes of a gradient, but not always those of about 10%.", "Where the asymmetry is near 1, Vzz's sign and axis say little.", "The remaining notes are on the crystal's structure and ground state.", "The crystal's relaxation began in space group P1 with 9 atoms in the primitive cell, and didn't keep that symmetry.", "The magnetic order is undecided, since the lowest states are too close to rank with confidence.", "The electrons with a U may settle in several states, and this is the lowest that a search found in this cell."]}, "run_times": {"this_property": ["r²SCAN+U single point with electric field gradients (36 atoms, 80 k-points, spin-polarised): 6.1 min on 16 vCPUs (Intel Xeon).", "r²SCAN+U single point (36 atoms, 80 k-points, spin-polarised): 3.4 min on 16 vCPUs (AMD EPYC).", "Together these used 2.5 vCPU-hours."]}}